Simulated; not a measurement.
{"formula": "CaMgZnF6", "space_group": "P-31c", "property": "refractive index and optical absorption", "method": {"name": "r²SCAN by independent particles, moved to HSE06's gap, without excitons, local fields, phonons or spin–orbit coupling", "program": "dft", "known_error": "In our tests on 54 crystals with direct gaps over 1.2 eV, it missed the refractive index measured below the gap by 3% on average, while Abbe numbers were about a quarter too high, and absorption near the edge was often only half the measured."}, "notes": ["The onsets rest on HSE06's gap, which is too narrow in such halides, and leave out excitons, which lower a real edge and so take back part of that error. In our tests on five, that gap lay from 1.5 eV under the measured edge of absorption to 0.3 above it.", "The remaining notes are on the crystal's structure and ground state.", "The gap of a halide in r²SCAN is typically 25 to 35% too narrow, by our tests."], "structure": {"cell": {"a": 5.21, "c": 9.728}, "sites": [["Ca", "2b", 0, 0, 0], ["Mg", "2c", "1/3", "2/3", 0.25], ["Zn", "2d", "2/3", "1/3", 0.25], ["F", "12i", 0.0066, 0.3568, 0.1385]], "relaxed_in": "r²SCAN", "starting_structure": "a calculated one from the Alexandria database"}, "values": {"refractive_index_at_long_wavelengths": 1.42, "electronic_permittivity": 2.02, "refractive_index_at_589_nm": 1.43, "refractive_index_at_589_nm_by_polarisation": {"across c": 1.43, "along c": 1.42}, "birefringence_at_long_wavelengths": 0.01, "birefringence_at_589_nm": 0.01, "abbe_number": 110, "onset_of_direct_absorption_at_1_per_μm_eV": 9.03, "onset_above_band_gap_eV": 0.94, "onset_of_direct_absorption_at_10_per_μm_eV": 9.51, "direct_absorption_at_589_nm_per_μm": 0, "efficiency_of_an_ideal_solar_cell_0.5_μm_thick_by_direct_absorption_percent": 0.0}, "ground_state": {"method": "r²SCAN", "program": "dft", "energy_above_hull_meV_per_atom": 21, "magnetic_order": "none"}, "notes_on_the_results": {"notes": ["Every transition is moved up by 1.75 eV, which makes the least direct gap 8.11 eV, as in HSE06. The band gap in HSE06 is 8.09 eV, and without phonons nothing is absorbed between the two.", "The transition across r²SCAN's least direct gap, at Γ, is weak: its Kane energy 2|p|²/m is 0.06 eV, as a mean over polarisations (0.09 across c and 0.00 along c). That is summed over the 2 transitions within about 0.03 eV of the lowest. The first transition at that point whose mean Kane energy is 1 eV or more lies 0.99 eV higher.", "Direct absorption that is under 1 per μm, but can still matter in a thick piece, begins at the least direct gap of 8.11 eV.", "Some polarisation reaches 1 per μm at 8.83 eV, and at 9.09 eV all of them do, a spread of 0.25 eV. By axis, it is first reached at 8.83 eV across c and 9.09 eV along c.", "Up to 15 eV, the mean ε₂, smoothed, has peaks of 1.5 at 11.3 eV, 1.7 at 12.1 eV and 1.8 at 12.9 eV."]}, "run_times": {"this_property": ["HSE06 single point with band energies (18 atoms, 32 k-points, bands at 1 k-point): 20 s on 16 vCPUs (AMD EPYC).", "r²SCAN single point with independent-particle optics, 2 runs (18 atoms, 75 k-points): 12 s (1 k-point for the optics, 46 empty bands) and 2.2 min (65 empty bands) on 4 vCPUs (AMD EPYC).", "Together these used 15 vCPU-minutes."]}}